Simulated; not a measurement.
{"formula": "CaV4O8", "space_group": "C2/m", "property": "magnetic moments under pressure", "method": {"name": "r²SCAN+U (U = 1 eV on V), from cells of slightly less and more volume with the shape and atoms relaxed, at 0 K", "program": "dft", "known_error": "In our tests of r²SCAN on three strongly magnetic metals, the net moment's fall with pressure was within 12% of the measured one in two of them, but three times too small in YFe₂, and in 29 crystals whose d ln m/d ln V was 1 or more, another meta-GGA found no magnetic order in half, and typically differed by a factor of two in the rest."}, "notes": ["The remaining notes are on the crystal's structure and ground state.", "r²SCAN+U can choose the wrong magnetic order, or give one to a crystal that really has none.", "With a U, an order of the d orbitals can distort a crystal far more than it really does."], "caution": "Some of these results are doubtful; see the notes after them.", "values": {"log_moment_slope_with_log_volume": 0.2, "hydrostatic_bulk_modulus_GPa": 82.5}, "structure": {"cell": {"a": 9.873, "b": 6.005, "c": 6.462, "beta": 120.44}, "sites": [["Ca", "2a", 0, 0, 0], ["V", "2c", 0, 0, 0.5], ["V", "2d", 0, 0.5, 0.5], ["V", "4f", 0.25, 0.25, 0.5], ["O", "4i", 0.2202, 0, 0.6765], ["O", "4i", 0.2678, 0, 0.3154], ["O", "8j", 0.0249, 0.2443, 0.3122]], "relaxed_in": "r²SCAN+U (U = 1 eV on V)", "starting_structure": "a calculated one from the Materials Project"}, "ground_state": {"method": "r²SCAN+U", "program": "dft", "energy_above_hull_meV_per_atom": 112, "magnetic_order": "ferromagnetic", "kind_of_order_is_decided_in_this_method": false}, "notes_on_the_results": {"notes": ["With 2% less and more volume (steps of 0.02 in ln V), and the shape and atoms relaxed, in the same magnetic order, the pressure changes by +1.74 and −1.56 GPa, which is a bulk modulus of 82.5 GPa. Each 1% of volume changes a by 0.23%, b by 0.20% and c by 0.51%, and the angles too.", "The integral of the spin density's size, which is 0.50 μB per atom, changes by −0.34% when squeezed and by +0.46% when stretched, so d ln m/d ln V is 0.20. The net moment doesn't change.", "Its elastic constants didn't settle whether the structure is mechanically stable, and these results are for it with its symmetry kept.", "The remaining notes are on the crystal's structure and ground state.", "The crystal's relaxation began in space group R-3m with 13 atoms in the primitive cell, and didn't keep that symmetry.", "Another structure of this formula, one from the Materials Project in space group Cm, lies 16 meV per atom below the crystal.", "The magnetic order is undecided, since the lowest states are too close to rank with confidence.", "The crystal comes out as a metal with its U, which suits insulators: a U favours moments, and an order of charges or orbitals that would open a gap can be missed."]}, "run_times": {"this_property": ["r²SCAN+U relaxation in a fixed cell, 9 runs (13 atoms, 576 k-points, spin-polarised): from 37 s (4 steps) to 1.9 min (5 steps) on 16 vCPUs, summing to 10 min."]}}